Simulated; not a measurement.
{"formula": "NaPdPS4", "space_group": "I4/mcm", "property": "electric field gradients and quadrupole couplings", "method": {"name": "r²SCAN", "program": "dft", "known_error": "In our tests on 74 crystals, 83 quadrupole couplings of various elements lay typically 10% from the measured ones, and within 25% four times in five, though small ones can be far off."}, "notes": ["The gradients are for atoms at rest. Vzz is the tensor's principal value of largest size. A coupling is the size of eQVzz/h, for the isotope's tabulated quadrupole moment Q (Stone, IAEA, INDC(NDS)-0833, 2021).", "The remaining notes are on the crystal's structure and ground state.", "The gap in r²SCAN is typically 20 to 30% too narrow, by our tests."], "caution": "Some of these results are doubtful; see the notes after them.", "structure": {"cell": {"a": 7.35, "c": 12.362}, "sites": [["Na", "4a", 0, 0, 0.25], ["Pd", "4d", 0, 0.5, 0], ["P", "4b", 0, 0.5, 0.25], ["S", "16l", 0.1497, 0.6497, 0.1415]], "relaxed_in": "r²SCAN", "starting_structure": "a measured one from the Crystallography Open Database"}, "values": {"sites": {"Na": {"Vzz_1e21_V_per_m2": 0.32, "asymmetry": 0.0, "Vzz_axis": "along c", "isotope": "23Na", "quadrupole_coupling_size_MHz": 0.797, "highest_NQR_line_MHz": 0.398}, "Pd": {"Vzz_1e21_V_per_m2": null}, "P": {"Vzz_1e21_V_per_m2": -1.48, "asymmetry": 0.0}, "S": {"Vzz_1e21_V_per_m2": 15.2, "asymmetry": 0.9, "isotope": "33S", "quadrupole_coupling_size_MHz": 25.6, "highest_NQR_line_MHz": 14.4}}}, "ground_state": {"method": "r²SCAN", "program": "dft", "energy_above_hull_meV_per_atom": 0, "magnetic_order": "none"}, "notes_on_the_results": {"notes": ["In 10²¹ V/m², Vzz comes out as −11.8 (asymmetry 0.05) at Pd. That isn't given as a value, since it's what is left of large parts that cancel, on which our codes have disagreed.", "Where the asymmetry is near 1, Vzz's sign and axis say little."]}, "run_times": {"this_property": ["r²SCAN single point with electric field gradients (14 atoms, 5×5×5 k-mesh): 8 s on 4 vCPUs (AMD EPYC)."]}}